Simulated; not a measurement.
{"formula": "GaH4Br", "space_group": "P1", "property": "effective masses", "method": {"name": "r²SCAN+rVV10 without spin–orbit coupling or phonons, as the bare bands' conductivity masses, averaged over each edge's carriers at 300 K", "program": "The DFT code and BoltzTraP2 26.3.1", "known_error": "In our tests against HSE06 with spin–orbit coupling, r²SCAN's mean masses were 8% off for the electrons of 12 semiconductors and 13% off for the holes of nine, which were mostly too light."}, "notes": ["A carrier's mass is the harmonic mean over directions.", "The distance to the next band is the least at one k-point, among the states within 0.1 eV of the edge.", "Coordinates of k are in the reciprocal axes of the conventional cell.", "The remaining notes are on the crystal's structure and ground state.", "The gap in r²SCAN+rVV10 is typically 20 to 30% too narrow, by our tests."], "caution": "The crystal's structure or ground state is in some doubt; see the notes after the results.", "values": {"electron_mass_mₑ": 1.2, "electron_masses_by_direction_mₑ": {"along a": 0.69, "at 2° from the normal to the ac plane": 1.5, "at 2° from the normal to the ab plane": 2.7}, "electron_density_of_states_mass_mₑ": 2.7, "effective_density_of_conduction_states_at_300_K_per_cm3": 1.1e+20, "conduction_bottom_at": "near k = (0.32, −0.49, 0.02)", "distance_to_the_next_conduction_band_eV": 0.76, "hole_mass_mₑ": 1.5, "hole_masses_by_direction_mₑ": {"at 15° from [110]": 1.1, "at 14° from [1−10]": 1.2, "at 3° from c": 3.6}, "hole_density_of_states_mass_mₑ": 3.8, "effective_density_of_valence_states_at_300_K_per_cm3": 1.9e+20, "valence_top_at": "near k = (0.17, 0.16, −0.03)", "distance_to_the_next_valence_band_eV": 1.27}, "structure": {"cell": {"a": 3.874, "b": 3.775, "c": 7.128, "alpha": 90.23, "beta": 91.95, "gamma": 89.9}, "sites": [["Ga", "1a", 0, 0, 0], ["H", "1a", -0.001, 0.0721, 0.5127], ["H", "1a", 0.1368, 0.9352, 0.5066], ["H", "1a", 0.5824, 0.5158, 0.3736], ["H", "1a", 0.5235, 0.4991, 0.2731], ["Br", "1a", 0.5867, 0.5023, 0.82]], "relaxed_in": "r²SCAN+rVV10", "starting_structure": "a calculated one from the Alexandria database"}, "ground_state": {"method": "r²SCAN+rVV10", "program": "dft", "energy_above_hull_meV_per_atom": 89, "magnetic_order": "none"}, "notes_on_the_results": {"notes": ["The remaining notes are on the crystal's structure and ground state.", "The crystal's relaxation moved far from the starting structure."]}, "run_times": {"this_property": ["r²SCAN+rVV10 single point with band energies, 5 runs (6 atoms, 90 k-points): from 6 s (bands at 289 k-points) to 10 s (bands at 277 k-points) on 16 vCPUs (Intel Xeon), summing to 39 s.", "r²SCAN+rVV10 single point with band energies (6 atoms, 90 k-points, bands at 2 k-points): 7 s on 4 vCPUs (Intel Xeon).", "BoltzTraP2, band interpolation and Boltzmann transport (6 atoms, 2 bands, 770 irreducible k-points): 23 s on 4 vCPUs (AMD EPYC).", "Together these used 12 vCPU-minutes."]}}